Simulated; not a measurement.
{"formula": "MnV2O6", "space_group": "C2/c", "property": "surface energy and band edges", "of": {"face": "(1 0 0)", "termination": "O, with O at 0.09 Å, V at 0.59 Å and O at 2.28 Å beneath it as cut"}, "method": {"name": "r²SCAN+U (U = 1.7 eV on Mn and 1 eV on V) on a slab, with HSE06 for the band edges that are marked so", "program": "dft", "known_error": "Magnets with a gap are untested, and on ten faces of other crystals ionisation energies were on average 0.8 eV too low in r²SCAN and 0.4 eV off in HSE06, and up to 1.7 and 1.1 too low. No slab in those tests had a U."}, "notes": ["The slab was started in the crystal's magnetic order, and no other was tried at the face.", "The band edges are the crystal's own, and leave out the face's states in the gap.", "The moments are sizes, for each element's outermost atoms, however deep those lie. Each is within a sphere whose radius is about 0.4 of its atom's shortest bond, so a change in that bond at the face changes the value by that alone.", "The cut isn't flat, but goes round some atoms.", "The cut breaks 7.5 Mn–O (2.09 Å) bonds per nm², for the two new faces together.", "With a U, the d or f electrons at a face may have several states, and no other was sought.", "The slab is bare and stoichiometric. A learned potential (PET-OMat) chose its cut and starting positions, from which r²SCAN+U relaxed it, with its middle held. A reconstruction may have been missed.", "The remaining notes are on the crystal's structure and ground state.", "In our tests on oxides of divalent Mn or Ni, the gap in r²SCAN with a U was mostly too narrow, by up to 1.8 eV.", "r²SCAN+U can choose the wrong magnetic order, or give one to a crystal that really has none."], "structure": {"cell": {"a": 10.136, "b": 9.138, "c": 5.835, "beta": 110.81}, "sites": [["Mn", "4e", 0, 0.0896, 0.25], ["V", "8f", 0.2016, 0.4116, 0.244], ["O", "8f", 0.1206, 0.0765, 0.641], ["O", "8f", 0.1393, 0.4952, 0.9514], ["O", "8f", 0.1487, 0.24, 0.2211]], "relaxed_in": "r²SCAN+U (U = 1.7 eV on Mn and 1 eV on V)", "starting_structure": "a calculated one from the Materials Project", "slab": {"atoms": 90, "thickness_A": 23.7, "surface_cell": {"a": 5.84, "b": 9.14, "gamma": 90.0}}}, "values": {"surface_energy_J_per_m2": 0.57, "ionisation_energy_eV": 7.95, "electron_affinity_eV": 6.19, "ionisation_energy_hse06_eV": 8.57, "electron_affinity_hse06_eV": 5.92, "gap_at_face_eV": 1.12, "filled_surface_states_above_valence_top_eV": 0.64, "tensile_surface_stress_averaged_over_directions_N_per_m": -0.1, "outer_atoms_move_out_from_slab_middle_A": {"O": 0.05}, "moment_within_spheres_of_topmost_atoms_μB": {"Mn": 4.06}, "their_moment_within_spheres_in_the_crystal_μB": {"Mn": 4.11}}, "ground_state": {"method": "r²SCAN+U", "program": "dft", "energy_above_hull_meV_per_atom": 0, "magnetic_order": "ferromagnetic"}, "run_times": {"this_property": ["The learned potential PET-OMat, first guess at the structure, which DFT may not use (18 atoms): 14 s on 4 vCPUs (AMD EPYC).", "The learned potential PET-OMat, screening and relaxations of candidate slabs, 3 runs (at most 96 atoms): from 93 s (1 face) to 7.5 min (14 faces) on 16 vCPUs (AMD EPYC), summing to 11 min.", "r²SCAN+U relaxation in a fixed cell, 6 runs (spin-polarised, cell with vacuum): from 31 s (54 atoms, 9 k-points, 6 steps) to 1.8 min (90 atoms, 6 k-points, 6 steps) on 16 vCPUs, summing to 7.0 min.", "r²SCAN+U single point, 11 runs (spin-polarised): from 11 s (18 atoms, 72 k-points) to 1.8 min (54 atoms, 12 k-points, cell with vacuum) on 16 vCPUs, summing to 8.2 min.", "r²SCAN+U single point (18 atoms, 48 k-points, spin-polarised): 38 s on 4 vCPUs (Intel Xeon).", "r²SCAN+U single point with band energies, 3 runs (12 k-points, spin-polarised, cell with vacuum): from 1.8 min (54 atoms, bands at 29 k-points) to 4.5 min (90 atoms, bands at 22 k-points) on 16 vCPUs (Intel Xeon), summing to 11 min.", "r²SCAN+U single point with band energies (18 atoms, 36 k-points, bands at 1 k-point, spin-polarised): 19 s on 4 vCPUs (Intel Xeon).", "HSE06 single point with band energies (18 atoms, 36 k-points, bands at 5 k-points, spin-polarised): 50 s on 16 vCPUs (Intel Xeon).", "HSE06 single point, 3 runs (6 k-points, spin-polarised, cell with vacuum): from 2.6 min to 6.0 min (both of those: 54 atoms) on 16 vCPUs, summing to 12 min.", "Together these used 13 vCPU-hours.", "These runs were for 3 cuts of its faces together."]}}